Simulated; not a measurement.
{"material": "Si₀.₉₀₆₂₅Ge₀.₀₉₃₇₅/Si₀.₇₅Ge₀.₂₅ on Si(001)", "family": "junctions of silicon, germanium and tin", "design": {"substrate": "Si", "face": "001", "first": "Si0.90625Ge0.09375", "second": "Si0.75Ge0.25"}, "junction": "Si₀.₉₀₆₂₅Ge₀.₀₉₃₇₅/Si₀.₇₅Ge₀.₂₅ on Si(001)", "substrate": "Si", "face": "001", "method": "VASP. Each layer is strained to the substrate's lattice and relaxed in r²SCAN+rVV10. Its band edges are HSE06's, plus the shift that spin–orbit coupling gives the valence edge in r²SCAN. A superlattice of the two, relaxed in r²SCAN, lines them up. An alloy's conduction edge is the centre of its lowest unfolded valley. Its valence edge comes from the centre of its cell's three top levels, split again by the standard three-band formula, with its parents' calculated splitting under this strain and the cell's own strength of spin–orbit coupling.", "check_against_measurements": {"summary": "Against 19 measured junctions on (001), the barrier for holes missed by 0.10 eV on average, which passed narrowly. Most were measured by only one laboratory each, 17 have pure silicon as one side, and only three differ in tin, by up to 10%. The four barriers for electrons all join silicon to alloys with at most 35% germanium, so those in germanium-rich or tin alloys are unchecked, as are junctions of germanium with its tin alloys, the (110) face and the gaps.", "properties": {"barrier for holes": {"bar": "met", "least_change_taken_as_resolved": "0.2 eV"}, "barrier for electrons": {"bar": "missed, with only four measured junctions against the six needed, though those were 0.05 eV off on average", "least_change_taken_as_resolved": "0.2 eV"}}}, "limits": "The atoms are at rest and the interfaces abrupt. Each layer is taken as coherent and uniform, whether or not it could be grown so. This method's gaps are mostly too small, by up to about 0.3 eV in cubic III–V compounds, 0.5 in cubic II–VI ones and 0.9 in ZnO, so it can close a narrow gap that is really open. Against the centre of the top levels in cells of 256 atoms, in r²SCAN without spin–orbit coupling, an alloy's valence edge was mostly within 0.04 eV, but up to 0.12 too low in alloys of very unlike anions, whose highest, partly localised level lay up to 0.18 above it. The small cell also mixes the valleys, so the conduction edge can lie 0.3 eV above the cell's lowest level, and is then uncertain by about 0.1.", "definition": "A barrier is the step in energy that a carrier meets in passing from the first layer into the second, as the mean of the superlattice's two interfaces. For electrons it is the second layer's conduction edge less the first's, and for holes the first layer's valence edge less the second's.", "barriers_eV": {"HSE06": {"electrons": 0.053, "holes": -0.15}, "HSE06 with spin–orbit coupling": {"electrons": 0.053, "holes": -0.164}}, "alignment_as_calculated": "of type II, with electrons in the first layer and holes in the second, whose edges lie 0.88 eV apart, though its smaller barrier is near enough to zero for the method's error to change the type", "first_layer": {"material": "Si0.90625Ge0.09375", "cell": "one special quasirandom structure of 32 atoms", "unstrained_a_by_Vegards_law_A": 5.452, "mean_strain_in_plane_percent": -0.37, "strain_along_growth_axis_percent": 0.22, "mean_tensile_stress_in_plane_GPa": -0.6, "mean_bond_lengths_A": {"Ge–Ge": 2.423, "Si–Ge": 2.382, "Si–Si": 2.351}, "band_gap_eV": {"HSE06": 1.071, "HSE06 with spin–orbit coupling": 1.046}, "HSE06_valleys_above_conduction_edge_eV": {"Δ": [0.0, 0.0, 0.05], "X": [0.09, 0.13, 0.15], "L": [1.01, 1.01, 1.02, 1.01], "Γ": [2.14]}, "splitting_of_top_two_valence_bands_from_its_parents_under_this_strain_eV": 0.025, "small_cells_own_highest_level_above_the_valence_edge_eV": 0.0, "structure_before_relaxing": {"cell_A": [[7.682, 0.0, 0.0], [0.0, 7.682, 0.0], [0.0, 0.0, 10.942]], "symbols": ["Si", "Si", "Si", "Si", "Si", "Si", "Si", "Si", "Si", "Si", "Si", "Si", "Si", "Si", "Si", "Si", "Si", "Si", "Si", "Si", "Si", "Si", "Ge", "Si", "Si", "Si", "Si", "Si", "Si", "Ge", "Si", "Ge"], "positions_A": [[0.0, 0.0, 0.684], [1.92, 0.0, 2.052], [1.92, 1.92, 3.419], [0.0, 1.92, 4.787], [0.0, 0.0, 6.155], [1.92, 0.0, 7.522], [1.92, 1.92, 8.89], [0.0, 1.92, 10.258], [0.0, 3.841, 0.684], [1.92, 3.841, 2.052], [1.92, 5.762, 3.419], [0.0, 5.762, 4.787], [0.0, 3.841, 6.155], [1.92, 3.841, 7.522], [1.92, 5.762, 8.89], [0.0, 5.762, 10.258], [3.841, 0.0, 0.684], [5.762, 0.0, 2.052], [5.762, 1.92, 3.419], [3.841, 1.92, 4.787], [3.841, 0.0, 6.155], [5.762, 0.0, 7.522], [5.762, 1.92, 8.89], [3.841, 1.92, 10.258], [3.841, 3.841, 0.684], [5.762, 3.841, 2.052], [5.762, 5.762, 3.419], [3.841, 5.762, 4.787], [3.841, 3.841, 6.155], [5.762, 3.841, 7.522], [5.762, 5.762, 8.89], [3.841, 5.762, 10.258]]}, "structure_after_relaxing": {"cell_A": [[7.682, 0.0, 0.0], [0.0, 7.682, 0.0], [0.0, 0.0, 10.928]], "symbols": ["Si", "Si", "Si", "Si", "Si", "Si", "Si", "Si", "Si", "Si", "Si", "Si", "Si", "Si", "Si", "Si", "Si", "Si", "Si", "Si", "Si", "Si", "Ge", "Si", "Si", "Si", "Si", "Si", "Si", "Ge", "Si", "Ge"], "positions_A": [[0.007, -0.002, 0.692], [1.917, 0.0, 2.059], [1.917, 1.917, 3.415], [0.004, 1.916, 4.776], [0.004, -0.001, 6.138], [1.917, 0.003, 7.509], [1.92, 1.92, 8.88], [0.028, 1.918, 10.27], [0.004, 3.845, 0.687], [1.917, 3.841, 2.059], [1.921, 5.765, 3.41], [0.007, 5.765, 4.77], [0.028, 3.84, 6.117], [1.917, 3.838, 7.508], [1.897, 5.762, 8.858], [0.005, 5.766, 10.248], [3.834, 0.02, 0.713], [5.765, 0.004, 2.054], [5.765, 1.921, 3.42], [3.837, 1.916, 4.777], [3.837, -0.004, 6.143], [5.765, -0.02, 7.489], [5.761, 1.895, 8.902], [3.812, 1.917, 10.271], [3.837, 3.821, 0.708], [5.765, 3.837, 2.054], [5.761, 5.761, 3.414], [3.834, 5.765, 4.771], [3.813, 3.844, 6.122], [5.765, 3.863, 7.487], [5.786, 5.786, 8.878], [3.838, 5.765, 10.249]]}}, "second_layer": {"material": "Si0.75Ge0.25", "cell": "one special quasirandom structure of 32 atoms", "unstrained_a_by_Vegards_law_A": 5.486, "mean_strain_in_plane_percent": -0.98, "strain_along_growth_axis_percent": 0.56, "mean_tensile_stress_in_plane_GPa": -1.6, "mean_bond_lengths_A": {"Ge–Ge": 2.42, "Si–Ge": 2.38, "Si–Si": 2.348}, "band_gap_eV": {"HSE06": 0.975, "HSE06 with spin–orbit coupling": 0.935}, "HSE06_valleys_above_conduction_edge_eV": {"Δ": [0.0, 0.0, 0.12], "X": [0.1, 0.12, 0.21], "L": [0.86, 0.87, 0.86, 0.87], "Γ": [2.13]}, "splitting_of_top_two_valence_bands_from_its_parents_under_this_strain_eV": 0.054, "small_cells_own_highest_level_above_the_valence_edge_eV": -0.001, "structure_before_relaxing": {"cell_A": [[7.682, 0.0, 0.0], [0.0, 7.682, 0.0], [0.0, 0.0, 11.074]], "symbols": ["Si", "Si", "Si", "Ge", "Ge", "Si", "Si", "Si", "Si", "Si", "Si", "Si", "Ge", "Si", "Ge", "Si", "Si", "Si", "Si", "Si", "Ge", "Si", "Si", "Si", "Si", "Ge", "Ge", "Si", "Si", "Ge", "Si", "Si"], "positions_A": [[0.0, 0.0, 0.692], [1.92, 0.0, 2.076], [1.92, 1.92, 3.461], [0.0, 1.92, 4.845], [0.0, 0.0, 6.229], [1.92, 0.0, 7.614], [1.92, 1.92, 8.998], [0.0, 1.92, 10.382], [0.0, 3.841, 0.692], [1.92, 3.841, 2.076], [1.92, 5.762, 3.461], [0.0, 5.762, 4.845], [0.0, 3.841, 6.229], [1.92, 3.841, 7.614], [1.92, 5.762, 8.998], [0.0, 5.762, 10.382], [3.841, 0.0, 0.692], [5.762, 0.0, 2.076], [5.762, 1.92, 3.461], [3.841, 1.92, 4.845], [3.841, 0.0, 6.229], [5.762, 0.0, 7.614], [5.762, 1.92, 8.998], [3.841, 1.92, 10.382], [3.841, 3.841, 0.692], [5.762, 3.841, 2.076], [5.762, 5.762, 3.461], [3.841, 5.762, 4.845], [3.841, 3.841, 6.229], [5.762, 3.841, 7.614], [5.762, 5.762, 8.998], [3.841, 5.762, 10.382]]}, "structure_after_relaxing": {"cell_A": [[7.682, 0.0, 0.0], [0.0, 7.682, 0.0], [0.0, 0.0, 11.033]], "symbols": ["Si", "Si", "Si", "Ge", "Ge", "Si", "Si", "Si", "Si", "Si", "Si", "Si", "Ge", "Si", "Ge", "Si", "Si", "Si", "Si", "Si", "Ge", "Si", "Si", "Si", "Si", "Ge", "Ge", "Si", "Si", "Ge", "Si", "Si"], "positions_A": [[0.004, 0.008, 0.696], [1.928, -0.003, 2.059], [1.948, 1.92, 3.406], [0.002, 1.912, 4.779], [0.003, -0.018, 6.235], [1.925, 0.024, 7.614], [1.925, 1.92, 8.973], [0.011, 1.918, 10.343], [0.024, 3.835, 0.669], [1.924, 3.845, 2.053], [1.925, 5.763, 3.429], [0.031, 5.769, 4.81], [0.024, 3.858, 6.206], [1.948, 3.817, 7.593], [1.928, 5.762, 8.978], [-0.015, 5.765, 10.369], [3.837, 0.003, 0.69], [5.754, 0.023, 2.045], [5.732, 1.9, 3.431], [3.836, 1.936, 4.802], [3.838, 0.006, 6.212], [5.757, -0.003, 7.631], [5.759, 1.901, 8.999], [3.832, 1.914, 10.348], [3.818, 3.839, 0.665], [5.759, 3.816, 2.037], [5.758, 5.783, 3.456], [3.81, 5.745, 4.829], [3.817, 3.833, 6.185], [5.732, 3.844, 7.61], [5.755, 5.782, 9.005], [3.857, 5.769, 10.373]]}}, "superlattice_before_relaxing": {"cell_A": [[7.682, 0.0, 0.0], [0.0, 7.682, 0.0], [0.0, 0.0, 32.942]], "symbols": ["Si", "Si", "Si", "Si", "Si", "Si", "Si", "Si", "Si", "Si", "Si", "Si", "Si", "Si", "Si", "Si", "Si", "Si", "Si", "Si", "Si", "Si", "Ge", "Si", "Si", "Si", "Si", "Si", "Si", "Ge", "Si", "Ge", "Si", "Si", "Si", "Si", "Si", "Si", "Si", "Si", "Si", "Si", "Si", "Si", "Si", "Si", "Si", "Si", "Si", "Si", "Si", "Ge", "Ge", "Si", "Si", "Si", "Si", "Si", "Si", "Si", "Ge", "Si", "Ge", "Si", "Si", "Si", "Si", "Si", "Ge", "Si", "Si", "Si", "Si", "Ge", "Ge", "Si", "Si", "Ge", "Si", "Si", "Si", "Si", "Si", "Ge", "Si", "Si", "Si", "Si", "Si", "Si", "Si", "Si", "Si", "Ge", "Ge", "Si"], "positions_A": [[0.007, 7.68, 0.692], [1.917, 0.0, 2.059], [1.917, 1.917, 3.415], [0.004, 1.916, 4.776], [0.004, 7.681, 6.138], [1.917, 0.003, 7.509], [1.92, 1.92, 8.88], [0.028, 1.918, 10.27], [0.004, 3.845, 0.687], [1.917, 3.841, 2.059], [1.921, 5.765, 3.41], [0.007, 5.765, 4.77], [0.028, 3.84, 6.117], [1.917, 3.838, 7.508], [1.897, 5.762, 8.858], [0.005, 5.766, 10.248], [3.834, 0.02, 0.713], [5.765, 0.004, 2.054], [5.765, 1.921, 3.42], [3.837, 1.916, 4.777], [3.837, 7.678, 6.143], [5.765, 7.662, 7.489], [5.761, 1.895, 8.902], [3.812, 1.917, 10.271], [3.837, 3.821, 0.708], [5.765, 3.837, 2.054], [5.761, 5.761, 3.414], [3.834, 5.765, 4.771], [3.813, 3.844, 6.122], [5.765, 3.863, 7.487], [5.786, 5.786, 8.878], [3.838, 5.765, 10.249], [0.007, 7.68, 11.62], [1.917, 0.0, 12.987], [1.917, 1.917, 14.343], [0.004, 1.916, 15.704], [0.004, 3.845, 11.615], [1.917, 3.841, 12.987], [1.921, 5.765, 14.338], [0.007, 5.765, 15.698], [3.834, 0.02, 11.641], [5.765, 0.004, 12.982], [5.765, 1.921, 14.348], [3.837, 1.916, 15.705], [3.837, 3.821, 11.636], [5.765, 3.837, 12.982], [5.761, 5.761, 14.342], [3.834, 5.765, 15.699], [0.004, 0.008, 17.088], [1.928, 7.679, 18.451], [1.948, 1.92, 19.798], [0.002, 1.912, 21.171], [0.003, 7.664, 22.627], [1.925, 0.024, 24.006], [1.925, 1.92, 25.365], [0.011, 1.918, 26.735], [0.024, 3.835, 17.061], [1.924, 3.845, 18.445], [1.925, 5.763, 19.821], [0.031, 5.769, 21.202], [0.024, 3.858, 22.598], [1.948, 3.817, 23.985], [1.928, 5.762, 25.37], [7.667, 5.765, 26.761], [3.837, 0.003, 17.082], [5.754, 0.023, 18.437], [5.732, 1.9, 19.823], [3.836, 1.936, 21.194], [3.838, 0.006, 22.604], [5.757, 7.679, 24.023], [5.759, 1.901, 25.391], [3.832, 1.914, 26.74], [3.818, 3.839, 17.057], [5.759, 3.816, 18.429], [5.758, 5.783, 19.848], [3.81, 5.745, 21.221], [3.817, 3.833, 22.577], [5.732, 3.844, 24.002], [5.755, 5.782, 25.397], [3.857, 5.769, 26.765], [0.004, 0.008, 28.121], [1.928, 7.679, 29.484], [1.948, 1.92, 30.832], [0.002, 1.912, 32.204], [0.024, 3.835, 28.095], [1.924, 3.845, 29.478], [1.925, 5.763, 30.854], [0.031, 5.769, 32.235], [3.837, 0.003, 28.115], [5.754, 0.023, 29.47], [5.732, 1.9, 30.856], [3.836, 1.936, 32.227], [3.818, 3.839, 28.09], [5.759, 3.816, 29.462], [5.758, 5.783, 30.881], [3.81, 5.745, 32.254]]}, "superlattice_after_relaxing": {"cell_A": [[7.682, 0.0, 0.0], [0.0, 7.682, 0.0], [0.0, 0.0, 32.942]], "symbols": ["Si", "Si", "Si", "Si", "Si", "Si", "Si", "Si", "Si", "Si", "Si", "Si", "Si", "Si", "Si", "Si", "Si", "Si", "Si", "Si", "Si", "Si", "Ge", "Si", "Si", "Si", "Si", "Si", "Si", "Ge", "Si", "Ge", "Si", "Si", "Si", "Si", "Si", "Si", "Si", "Si", "Si", "Si", "Si", "Si", "Si", "Si", "Si", "Si", "Si", "Si", "Si", "Ge", "Ge", "Si", "Si", "Si", "Si", "Si", "Si", "Si", "Ge", "Si", "Ge", "Si", "Si", "Si", "Si", "Si", "Ge", "Si", "Si", "Si", "Si", "Ge", "Ge", "Si", "Si", "Ge", "Si", "Si", "Si", "Si", "Si", "Ge", "Si", "Si", "Si", "Si", "Si", "Si", "Si", "Si", "Si", "Ge", "Ge", "Si"], "positions_A": [[0.008, 7.662, 0.696], [1.926, 0.003, 2.042], [1.922, 1.916, 3.404], [0.002, 1.916, 4.759], [0.005, 7.682, 6.126], [1.916, 0.003, 7.502], [1.92, 1.92, 8.876], [0.029, 1.918, 10.268], [0.005, 3.86, 0.691], [1.925, 3.837, 2.042], [1.925, 5.765, 3.393], [0.009, 5.764, 4.756], [0.028, 3.839, 6.105], [1.916, 3.837, 7.501], [1.897, 5.762, 8.854], [0.005, 5.766, 10.246], [3.834, 0.003, 0.675], [5.757, -0.004, 2.036], [5.761, 1.92, 3.399], [3.84, 1.916, 4.767], [3.837, 7.678, 6.136], [5.766, 7.661, 7.482], [5.762, 1.895, 8.898], [3.812, 1.918, 10.271], [3.837, 3.837, 0.671], [5.758, 3.844, 2.036], [5.757, 5.761, 3.406], [3.833, 5.765, 4.764], [3.813, 3.843, 6.114], [5.766, 3.862, 7.479], [5.786, 5.785, 8.874], [3.838, 5.765, 10.248], [0.007, 7.679, 11.62], [1.915, -0.002, 12.99], [1.913, 1.917, 14.342], [0.008, 1.916, 15.714], [0.004, 3.845, 11.614], [1.914, 3.844, 12.99], [1.917, 5.766, 14.349], [0.001, 5.767, 15.713], [3.834, 0.02, 11.643], [5.767, 0.005, 12.984], [5.768, 1.921, 14.354], [3.832, 1.918, 15.699], [3.837, 3.822, 11.639], [5.767, 3.837, 12.984], [5.765, 5.762, 14.343], [3.839, 5.765, 15.697], [0.002, 0.003, 17.085], [1.931, 7.678, 18.44], [1.95, 1.919, 19.791], [0.001, 1.912, 21.164], [0.002, 7.664, 22.628], [1.925, 0.025, 24.011], [1.925, 1.921, 25.373], [0.011, 1.918, 26.744], [0.028, 3.84, 17.057], [1.926, 3.846, 18.441], [1.926, 5.764, 19.816], [0.032, 5.77, 21.199], [0.025, 3.858, 22.598], [1.949, 3.816, 23.989], [1.928, 5.761, 25.378], [7.666, 5.765, 26.771], [3.838, -0.001, 17.062], [5.75, 0.016, 18.427], [5.729, 1.9, 19.81], [3.837, 1.936, 21.19], [3.838, 0.007, 22.607], [5.756, 7.679, 24.03], [5.758, 1.901, 25.4], [3.831, 1.914, 26.751], [3.812, 3.844, 17.043], [5.756, 3.823, 18.417], [5.755, 5.783, 19.846], [3.808, 5.745, 21.221], [3.816, 3.833, 22.578], [5.73, 3.844, 24.008], [5.754, 5.782, 25.407], [3.857, 5.769, 26.778], [0.006, 0.009, 28.13], [1.924, 7.679, 29.503], [1.945, 1.922, 30.851], [0.005, 1.917, 32.244], [0.025, 3.834, 28.107], [1.924, 3.845, 29.493], [1.921, 5.76, 30.875], [0.029, 5.764, 32.267], [3.835, 0.005, 28.131], [5.758, 0.024, 29.482], [5.737, 1.896, 30.878], [3.835, 1.918, 32.246], [3.817, 3.838, 28.104], [5.759, 3.815, 29.48], [5.762, 5.787, 30.896], [3.813, 5.763, 32.266]]}, "run_times": ["r²SCAN+rVV10 relaxation of a strained layer in VASP, 2 runs (32 atoms): 487 to 1,002 s each on 16 vCPUs (AMD EPYC, Intel Xeon).", "r²SCAN and HSE06 levels of a strained layer in VASP, 2 runs (32 atoms): 764 to 1,385 s each on 16 vCPUs (AMD EPYC).", "r²SCAN levels of a strained layer, without and with spin–orbit coupling, in VASP, 2 runs (32 atoms): 451 to 536 s each on 16 vCPUs (Intel Xeon).", "r²SCAN relaxation of the superlattice in VASP (96 atoms): 367 s on 60 vCPUs (AMD EPYC)."]}